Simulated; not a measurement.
{"formula": "CeRu4Sb12", "space_group": "Im-3", "property": "magnetic order and moments", "units": {"net spin moment": "μB per formula unit", "spin moment of Ce": "μB"}, "notes": ["An atom's calculated moment is the spin within a sphere whose radius is about 0.4 of its shortest bond. That isn't what is measured: in an ionic crystal it leaves out part of the ion's spin, a tenth in one test. So no difference from a measured moment is worked out.", "A ground state's magnetic order is among collinear orders.", "A ground state's net spin moment is of the spins alone.", "A ground state's spin moment of Ce is of the spin within an atomic sphere.", "A hybrid's magnetic order is among a few collinear orders from r²SCAN's search.", "The starting structure is a calculated one from the Materials Project, with 17 atoms in the primitive cell.", "Each ground state has the lowest of a few collinear magnetic orders, which needn't be the real crystal's.", "A method without structure_from relaxed the crystal itself. Its time sums all of its runs on this crystal, with any search of magnetic orders. A method with structure_from starts from that ground state, whose runs its time leaves out, and so does one with relaxed_again_from, which then relaxes the crystal by its own method. Runs on elements and free atoms, which many crystals share, are mostly left out too. Machines differ, so like runs' times can differ severalfold. K-points are counted before symmetry."], "calculated": {"the local density approximation": [{"method": "LDA", "program": "our DFT code", "values": {"magnetic order": "none", "net spin moment": 0.0, "spin moment of Ce": 0.0}, "vCPU_hours": 1.0, "longest_run": "Our DFT code, LDA single point (17 atoms, 32 k-points, spin-polarised, light settings): 93 s on 16 vCPUs (AMD EPYC)"}], "GGAs": [{"method": "PBE", "program": "our DFT code", "qualified_as": {"net spin moment": "in its own antiferromagnetic order"}, "values": {"magnetic order": "antiferromagnetic", "net spin moment": 0.0, "spin moment of Ce": 0.65}, "vCPU_hours": 8.3, "longest_run": "Our DFT code, PBE single point (34 atoms, 16 k-points, spin-polarised, light settings): 5.8 min on 16 vCPUs (Intel Xeon)"}, {"method": "PBEsol", "program": "our DFT code", "qualified_as": {"net spin moment": "in its own antiferromagnetic order"}, "values": {"magnetic order": "antiferromagnetic", "net spin moment": 0.0, "spin moment of Ce": 0.39}, "vCPU_hours": 9.5, "longest_run": "Our DFT code, PBEsol single point (34 atoms, 54 k-points, spin-polarised): 6.3 min on 16 vCPUs (Intel Xeon)"}, {"method": "revPBE", "program": "our DFT code", "qualified_as": {"magnetic order": "undecided", "net spin moment": "in its own antiferromagnetic order"}, "caution": "Some of these results are doubtful; see the notes after them.", "values": {"magnetic order": "antiferromagnetic", "net spin moment": 0.0, "spin moment of Ce": 0.74}, "vCPU_hours": 15, "longest_run": "Our DFT code, revPBE single point (34 atoms, 64 k-points, spin-polarised, light settings): 12 min on 16 vCPUs (Intel Xeon)", "notes_on_the_results": {"notes": ["In our runs on such 4f spins, the parallel order and the best opposed one mostly lie within a few meV, so a difference this large probably comes from another filling of the 4f orbitals. It isn't counted as a coupling of the spins, and the order is in doubt."]}}, {"method": "RPBE", "program": "our DFT code", "qualified_as": {"magnetic order": "undecided", "net spin moment": "in its own antiferromagnetic order"}, "caution": "Some of these results are doubtful; see the notes after them.", "values": {"magnetic order": "antiferromagnetic", "net spin moment": 0.0, "spin moment of Ce": 0.77}, "vCPU_hours": 15, "longest_run": "Our DFT code, RPBE relaxation (34 atoms, 54 k-points, spin-polarised, 5 steps): 15 min on 16 vCPUs (Intel Xeon)", "notes_on_the_results": {"notes": ["In our runs on such 4f spins, the parallel order and the best opposed one mostly lie within a few meV, so a difference this large probably comes from another filling of the 4f orbitals. It isn't counted as a coupling of the spins, and the order is in doubt."]}}], "GGAs with dispersion forces": [{"method": "PBE+D3", "program": "our DFT code", "qualified_as": {"net spin moment": "in its own antiferromagnetic order"}, "values": {"magnetic order": "antiferromagnetic", "net spin moment": 0.0, "spin moment of Ce": 0.58}, "vCPU_hours": 10, "longest_run": "Our DFT code, PBE+D3 single point (34 atoms, 54 k-points, spin-polarised): 10 min on 16 vCPUs (AMD EPYC)"}, {"method": "revPBE+D3", "program": "our DFT code", "qualified_as": {"net spin moment": "in its own antiferromagnetic order"}, "values": {"magnetic order": "antiferromagnetic", "net spin moment": 0.0, "spin moment of Ce": 0.6}, "vCPU_hours": 8.2, "longest_run": "Our DFT code, revPBE+D3 single point (34 atoms, 16 k-points, spin-polarised, light settings): 7.1 min on 16 vCPUs (Intel Xeon)"}], "meta-GGAs": [{"method": "r²SCAN", "program": "our DFT code", "qualified_as": {"net spin moment": "in its own antiferromagnetic order"}, "values": {"magnetic order": "antiferromagnetic", "net spin moment": 0.0, "spin moment of Ce": 1.04}, "vCPU_hours": 8.7, "longest_run": "Our DFT code, r²SCAN single point (34 atoms, 64 k-points, spin-polarised, light settings): 9.3 min on 16 vCPUs (AMD EPYC)"}, {"method": "r²SCAN+D3", "program": "our DFT code", "qualified_as": {"net spin moment": "in its own antiferromagnetic order"}, "values": {"magnetic order": "antiferromagnetic", "net spin moment": 0.0, "spin moment of Ce": 1.03}, "vCPU_hours": 14, "longest_run": "Our DFT code, r²SCAN+D3 single point with band energies (34 atoms, 108 k-points, bands at 32 k-points, spin-polarised): 10 min on 16 vCPUs (Intel Xeon)"}, {"method": "r²SCAN+D4", "program": "our DFT code", "qualified_as": {"net spin moment": "in its own antiferromagnetic order"}, "values": {"magnetic order": "antiferromagnetic", "net spin moment": 0.0, "spin moment of Ce": 1.04}, "vCPU_hours": 8.8, "longest_run": "Our DFT code, r²SCAN+D4 single point (34 atoms, 108 k-points, spin-polarised): 7.5 min on 16 vCPUs (AMD EPYC)"}, {"method": "r²SCAN+rVV10", "program": "our DFT code", "qualified_as": {"net spin moment": "in its own antiferromagnetic order"}, "values": {"magnetic order": "antiferromagnetic", "net spin moment": 0.0, "spin moment of Ce": 1.03}, "vCPU_hours": 8.1, "longest_run": "Our DFT code, r²SCAN+rVV10 single point (34 atoms, 64 k-points, spin-polarised, light settings): 5.5 min on 16 vCPUs (Intel Xeon)"}], "hybrid functionals": [{"method": "B3LYP", "program": "our DFT code", "qualified_as": {"magnetic order": "undecided", "net spin moment": "in its own antiferromagnetic order"}, "values": {"magnetic order": "antiferromagnetic", "net spin moment": 0.0, "spin moment of Ce": 1.03}, "vCPU_hours": 61, "longest_run": "Our DFT code, B3LYP relaxation (34 atoms, 4 k-points, spin-polarised, 5 steps): 30 min on 32 vCPUs (AMD EPYC)"}, {"method": "HSE06", "program": "our DFT code", "qualified_as": {"magnetic order": "undecided"}, "values": {"magnetic order": "ferrimagnetic", "net spin moment": 0.33, "spin moment of Ce": 1.04}, "vCPU_hours": 55, "longest_run": "Our DFT code, r²SCAN single point with band energies (34 atoms, 108 k-points, bands at 84 k-points, spin-polarised): 20 min on 16 vCPUs (Intel Xeon)", "notes_on_the_results": {"notes": ["Its ground state is ferrimagnetic by opposed spins, unequal in size or number, on sites that are all alike in the starting structure."]}}, {"method": "HSE06+D3", "program": "our DFT code", "qualified_as": {"magnetic order": "undecided"}, "values": {"magnetic order": "ferrimagnetic", "net spin moment": 0.39, "spin moment of Ce": 1.03}, "vCPU_hours": 54, "longest_run": "Our DFT code, HSE06+D3 relaxation (34 atoms, 4 k-points, spin-polarised, 7 steps): 34 min on 32 vCPUs (AMD EPYC)", "notes_on_the_results": {"notes": ["Its ground state is ferrimagnetic by opposed spins, unequal in size or number, on sites that are all alike in the starting structure."]}}, {"method": "HSEsol", "program": "our DFT code", "qualified_as": {"magnetic order": "undecided"}, "values": {"magnetic order": "ferromagnetic", "net spin moment": 0.67, "spin moment of Ce": 1.04}, "vCPU_hours": 45, "longest_run": "Our DFT code, r²SCAN single point, with its SCF unconverged (34 atoms, 128 k-points, spin-polarised): 14 min on 16 vCPUs (Intel Xeon)"}, {"method": "PBE0", "program": "our DFT code", "qualified_as": {"magnetic order": "undecided"}, "values": {"magnetic order": "ferrimagnetic", "net spin moment": 0.25, "spin moment of Ce": 1.03}, "vCPU_hours": 60, "longest_run": "Our DFT code, PBE0 relaxation (34 atoms, 4 k-points, spin-polarised, 5 steps): 20 min on 32 vCPUs (AMD EPYC)"}, {"method": "r²SCAN0", "program": "our DFT code", "qualified_as": {"magnetic order": "undecided"}, "values": {"magnetic order": "ferromagnetic", "net spin moment": 0.5, "spin moment of Ce": 1.04}, "vCPU_hours": 49, "longest_run": "Our DFT code, r²SCAN0 relaxation (34 atoms, 4 k-points, spin-polarised, 5 steps): 25 min on 32 vCPUs (AMD EPYC)"}, {"method": "r²SCANh", "program": "our DFT code", "qualified_as": {"magnetic order": "undecided"}, "values": {"magnetic order": "ferromagnetic", "net spin moment": 0.51, "spin moment of Ce": 1.05}, "vCPU_hours": 35, "longest_run": "Our DFT code, r²SCANh relaxation (34 atoms, 4 k-points, spin-polarised, 5 steps): 19 min on 32 vCPUs (AMD EPYC)"}]}, "without_a_value": [{"methods": ["AM05 in VASP", "BEEF-vdW in VASP", "vdW-DF2 in VASP", "rev-vdW-DF2 in VASP", "optB88-vdW in VASP", "vdW-DF-cx in VASP", "vdW-DF3-opt2 in VASP", "LAK in VASP", "r²SCAN in VASP", "SCAN in VASP", "revTPSS in VASP", "MS2 in VASP", "OFR2 in VASP"], "why": "It gave no result. The electrons did not reach self-consistency."}]}